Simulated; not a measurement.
{"formula": "Ra2PuO2(PO4)2", "space_group": "C2/m", "property": "electric field gradients and quadrupole couplings", "method": {"name": "r²SCAN+U (U = 1 eV on Pu)", "program": "dft", "known_error": "In our tests on 74 crystals, none a known magnet or with a U, 83 quadrupole couplings lay typically 10% from the measured ones, but small ones can be far off, and in four salts with nearly degenerate d orbitals Fe's Mössbauer splittings were mostly 1.6 to 3 times too large."}, "notes": ["The gradients are for atoms at rest. Vzz is the tensor's principal value of largest size. A coupling is the size of eQVzz/h, for the isotope's tabulated quadrupole moment Q (Stone, IAEA, INDC(NDS)-0833, 2021). A site's number counts its element's sites in the structure's order.", "Spin–orbit coupling is left out, which can move the gradients at and beside Pu. In our tests it moved some heavy elements' by next to nothing, and Bi's in Bi₂Se₃ by over half.", "We haven't compared a gradient at Ra with measurement, so the known error doesn't cover it.", "The gradients are those of the magnetic state, whose order, uneven filling of the orbitals or slight distortion can give a site a gradient or an asymmetry that the structure's symmetry forbids. Where it makes a site's atoms differ, the largest is given. An NQR line leaves out the hyperfine field of that order, which would split it.", "The remaining notes are on the crystal's structure and ground state.", "Nearly all the compounds of Ra from which the hull is built are copies of like elements' compounds, so a missing competing phase is likelier than usual.", "With spin–orbit coupling a gap in r²SCAN+U is usually too narrow, so it needn't be nearer the real one than the gap without.", "r²SCAN+U can choose the wrong magnetic order, or give one to a crystal that really has none."], "caution": "Some of these results are doubtful; see the notes after them.", "structure": {"cell": {"a": 12.745, "b": 5.539, "c": 7.158, "beta": 102.35}, "sites": [["Ra", "4i", 0.3347, 0, 0.2926], ["Pu", "2a", 0, 0, 0], ["P", "4i", 0.3555, 0, 0.7814], ["O", "4i", 0.0229, 0, 0.7675], ["O", "4i", 0.2462, 0, 0.6433], ["O", "4i", 0.4475, 0, 0.6779], ["O", "8j", 0.1369, 0.2763, 0.0822]], "relaxed_in": "r²SCAN+U (U = 1 eV on Pu)", "starting_structure": "a guess, made by putting other elements into another crystal's structure, with its cell estimated from like compounds, by learned potentials and a fit to DFT's volumes"}, "values": {"sites": {"Ra": {"Vzz_1e21_V_per_m2": 14.4, "asymmetry": 0.23}, "Pu": {"Vzz_1e21_V_per_m2": null}, "P": {"Vzz_1e21_V_per_m2": -2.59, "asymmetry": 0.85}, "O1": {"Vzz_1e21_V_per_m2": 3.32, "asymmetry": 0.05, "Vzz_axis": "towards a neighbouring Pu", "isotope": "17O", "quadrupole_coupling_size_MHz": 2.06, "highest_NQR_line_MHz": 0.617}, "O2": {"Vzz_1e21_V_per_m2": 7.29, "asymmetry": 0.15, "Vzz_axis": "towards a neighbouring P", "isotope": "17O", "quadrupole_coupling_size_MHz": 4.51, "highest_NQR_line_MHz": 1.35}, "O3": {"Vzz_1e21_V_per_m2": 7.57, "asymmetry": 0.13, "Vzz_axis": "towards a neighbouring P", "isotope": "17O", "quadrupole_coupling_size_MHz": 4.69, "highest_NQR_line_MHz": 1.4}, "O4": {"Vzz_1e21_V_per_m2": 7.57, "asymmetry": 0.16, "Vzz_axis": "towards a neighbouring P", "isotope": "17O", "quadrupole_coupling_size_MHz": 4.68, "highest_NQR_line_MHz": 1.4}}}, "ground_state": {"method": "r²SCAN+U", "program": "dft", "energy_above_hull_meV_per_atom": 0, "magnetic_order": "ferromagnetic", "kind_of_order_is_decided_in_this_method": false}, "notes_on_the_results": {"notes": ["In 10²¹ V/m², Vzz comes out as +145 (asymmetry 0.22) at Pu. That isn't given as a value, since the f shell may be partly filled, and this calculation can't be relied on for which of its orbitals are filled.", "By Löwdin's projections, O2's p orbital along the axis of Vzz holds 1.56 electrons, and the two across it 1.75 each on average; O3's p orbital along the axis of Vzz holds 1.56 electrons, and the two across it 1.76 each on average; O4's p orbital along the axis of Vzz holds 1.54 electrons, and the two across it 1.74 each on average. These counts move charge from anions to cations, so they compare only between sites with like neighbours, and to about 0.03 electron. In our tests such counts followed large changes of a gradient, but not always those of about 10%.", "Where the asymmetry is near 1, Vzz's sign and axis say little.", "The remaining notes are on the crystal's structure and ground state.", "The ground state's moments on plutonium are the spins alone, without the orbital moments that spin–orbit coupling brings. The real moments on plutonium, and their order, may be quite different, or they may vanish.", "The magnetic order is undecided, since the lowest states are too close to rank with confidence.", "The electrons with a U may settle in several states, and this is the lowest that a search found in this cell."]}, "run_times": {"this_property": ["r²SCAN+U single point with electric field gradients (15 atoms, 240 k-points, spin-polarised): 32 s on 16 vCPUs (Intel Xeon).", "r²SCAN+U single point (15 atoms, 240 k-points, spin-polarised): 58 s on 16 vCPUs (Intel Xeon).", "Together these used 24 vCPU-minutes."]}}